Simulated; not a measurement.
{"material": "amorphous Al₆₃Ca₃₇ oxide", "family": "silicate glasses and oxynitrides", "design": {"base": "Al", "second": "Ca", "second_percent": 37, "third": null, "third_percent": 0, "fourth": null, "fourth_percent": 0, "nitrogen": 0}, "nominal_atomic_percent": {"Al": 27.21, "Ca": 15.98, "O": 56.8}, "method": "One cell of this glass, which learned potentials quenched from the melt and DFT then relaxed. One cell's values scatter about the glass's. Springs kept the hot anions from pairing. So fast a quench leaves more disorder than a real glass has, and the composition may really crystallise or unmix. VASP then calculated the cells in r²SCAN+rVV10 at one k-point, without spin. A cell counts as relaxed if no force is over 0.15 eV/Å. A learned potential proposes how the ions follow a strain or a field, and directions in which it slides are pinned. That can leave one cell's modulus a fifth too high. The moduli are Voigt's averages, an upper bound. Neighbours are counted within 1.32 times the cation's usual distance to its three nearest anions, and their means are over the cations. The mean bond length averages each kind of bond's median. The formation energy is from the elements' crystals and molecules, whose runs had their own cutoff and k-meshes, with no correction. The electrons' responses are plain r²SCAN's. The spectrum is of independent electrons on a finer mesh, with the empty bands raised by HSE06's shift. Tauc's line is fitted where α is 30,000 to 200,000 per cm, and no gap is given where it ends well below the cells' lowest transitions. The index is at 633 nm, from ε∞ in a finite field, with that spectrum's dispersion.", "check_against_measurements": {"summary": "Against measurements on dense films and bulk glasses of oxides and oxynitrides, this method's mean error, and its root-mean-square error in a change, were: density 1% low and 5% (45 cases); Young's modulus 18% low and 21% (29 cases); index 1% high and 3% (34 cases); dielectric constant κ 3% low and 37% (76 cases); Tauc gap 13% low and 23% (31 cases, and 1 with no value). Over amorphous materials of all sorts, they were 1% high and 2% for 50 bond lengths, and 1% high and 13% for 53 coordination numbers. No formation energy or thermal conductivity was compared.", "properties": {"density": {"bar": "met", "least_change_taken_as_resolved": "12%"}, "Young's modulus": {"bar": "missed, with an error in a change of 21% (23% among films), against a bar of 11% and 64% for predicting no change", "least_change_taken_as_resolved": "26%"}, "refractive index": {"bar": "missed, with an error in a change of 4.1% among films, against a bar of 3.5% and 19% for predicting no change", "least_change_taken_as_resolved": "7%"}, "dielectric constant κ": {"bar": "missed, with an error in a change of 37% (45% among films), against a bar of 15% and 90% for predicting no change", "least_change_taken_as_resolved": "57%"}, "Tauc gap": {"bar": "missed, with an error in a change of 23%, against a bar of 9% and 39% for predicting no change", "least_change_taken_as_resolved": "26%"}, "mean bond length": {"bar": "missed, with an error in a change of 2.7% among films, against a bar of 2% and 22% for predicting no change", "least_change_taken_as_resolved": "4%"}, "mean coordination number": {"bar": "missed, with an error in a change of 13% (15% among films), against a bar of 10% and 69% for predicting no change", "least_change_taken_as_resolved": "17%"}}}, "atoms_in_the_cell": {"Al": 28, "Ca": 16, "O": 58}, "density_g_per_cm3": 2.979, "youngs_modulus_gpa": 108.145, "mean_coordination": 5.114, "mean_bond_length_angstrom": 2.072, "formation_energy_ev_per_atom": -3.286, "static_dielectric_constant": 9.023, "refractive_index": 1.69, "tauc_gap_ev": 5.424, "bulk_modulus_gpa": 87.913, "shear_modulus_gpa": 41.755, "electronic_dielectric_constant": 2.803, "hse06_gap_between_levels_at_gamma_ev": 5.15, "failures": [], "structure_from_the_learned_potential": {"cubic_cell_side_angstrom": 10.928, "positions_angstrom": {"Al": [[4.684, 8.477, 6.248], [9.78, 6.142, 4.238], [1.809, 1.011, 5.748], [7.444, 1.464, 4.275], [4.999, 4.532, 6.013], [8.433, 4.24, 5.686], [2.914, 7.104, 0.158], [0.419, 9.815, 7.156], [8.327, 8.06, 1.927], [9.958, 4.707, 8.333], [4.434, 4.919, 8.976], [10.116, 7.151, 6.554], [8.531, 2.299, 0.045], [4.203, 5.533, 2.578], [0.401, 1.467, 1.06], [7.726, 4.083, 9.202], [6.203, 9.423, 8.903], [1.105, 6.899, 2.447], [9.16, 9.788, 8.366], [7.312, 4.048, 2.567], [5.792, 1.261, 9.969], [8.554, 7.392, 9.943], [2.901, 6.156, 5.013], [5.985, 1.418, 1.811], [4.676, 0.273, 4.419], [0.715, 3.939, 6.168], [3.762, 2.266, 7.724], [8.995, 0.224, 1.804]], "Ca": [[4.796, 9.335, 1.206], [6.196, 6.386, 0.394], [10.281, 4.995, 0.742], [0.363, 1.784, 9.055], [2.144, 6.806, 7.902], [2.938, 2.95, 0.38], [10.382, 3.059, 3.481], [7.186, 1.535, 7.231], [2.277, 8.972, 4.377], [6.797, 6.374, 4.228], [10.239, 9.501, 3.88], [3.175, 10.265, 9.082], [6.891, 6.407, 7.469], [0.529, 9.145, 0.316], [6.815, 9.383, 4.196], [3.045, 3.182, 4.185]], "O": [[1.644, 0.908, 10.875], [0.905, 10.42, 5.57], [3.446, 4.034, 2.21], [8.692, 6.294, 5.927], [6.565, 2.51, 3.103], [8.55, 6.836, 0.684], [7.283, 2.291, 9.63], [4.202, 6.853, 1.342], [2.101, 4.933, 5.879], [7.541, 1.01, 1.052], [3.094, 0.926, 4.544], [0.327, 3.604, 7.82], [4.811, 9.1, 7.871], [2.59, 6.591, 3.364], [0.651, 3.153, 1.373], [5.088, 1.306, 8.359], [6.137, 4.836, 9.527], [9.315, 9.453, 1.56], [6.198, 0.67, 5.238], [3.506, 3.43, 9.032], [5.583, 10.415, 10.236], [8.424, 2.439, 5.286], [9.796, 8.849, 6.936], [6.678, 4.635, 5.788], [10.773, 5.74, 2.817], [10.594, 0.796, 2.528], [6.601, 8.31, 2.133], [10.388, 0.079, 8.066], [4.645, 5.571, 7.365], [2.905, 8.841, 10.852], [3.434, 6.132, 9.737], [0.956, 8.657, 2.591], [4.459, 9.523, 4.821], [6.036, 5.22, 2.325], [9.452, 3.615, 9.86], [8.391, 4.766, 3.768], [4.285, 2.971, 6.195], [4.414, 5.329, 4.499], [7.532, 10.344, 8.175], [5.028, 1.949, 0.463], [8.629, 5.835, 9.116], [8.27, 0.104, 3.52], [6.222, 7.814, 5.808], [9.608, 8.73, 9.682], [5.176, 0.15, 2.713], [8.749, 7.619, 3.584], [6.895, 7.884, 9.48], [10.863, 6.188, 7.808], [0.107, 7.323, 5.057], [2.356, 1.191, 7.444], [8.431, 3.936, 7.538], [1.264, 6.687, 0.675], [3.176, 7.567, 5.977], [9.839, 1.115, 0.123], [1.607, 9.005, 8.08], [10.257, 4.526, 5.292], [8.393, 3.589, 1.282], [1.047, 2.489, 5.182]]}}, "structure_relaxed_by_dft": {"cubic_cell_side_angstrom": 10.902, "positions_angstrom": {"Al": [[4.669, 8.459, 6.24], [9.754, 6.132, 4.238], [1.795, 1.006, 5.722], [7.429, 1.455, 4.265], [4.981, 4.518, 5.992], [8.417, 4.224, 5.672], [2.899, 7.082, 0.163], [0.413, 9.799, 7.141], [8.305, 8.038, 1.924], [9.94, 4.692, 8.313], [4.42, 4.901, 8.95], [10.098, 7.142, 6.548], [8.527, 2.292, 0.036], [4.198, 5.524, 2.574], [0.416, 1.448, 1.064], [7.712, 4.077, 9.186], [6.181, 9.405, 8.888], [1.09, 6.887, 2.442], [9.133, 9.781, 8.358], [7.302, 4.039, 2.557], [5.788, 1.255, 9.946], [8.541, 7.37, 9.921], [2.884, 6.149, 4.997], [5.977, 1.412, 1.8], [4.666, 0.281, 4.414], [0.714, 3.922, 6.153], [3.751, 2.251, 7.7], [8.976, 0.219, 1.781]], "Ca": [[4.759, 9.305, 1.225], [6.174, 6.384, 0.39], [10.271, 4.983, 0.741], [0.375, 1.784, 9.047], [2.149, 6.807, 7.89], [2.935, 2.94, 0.383], [10.346, 3.05, 3.473], [7.172, 1.552, 7.211], [2.271, 8.956, 4.357], [6.781, 6.359, 4.22], [10.208, 9.494, 3.874], [3.152, 10.242, 9.085], [6.877, 6.388, 7.444], [0.53, 9.141, 0.314], [6.787, 9.356, 4.186], [3.018, 3.185, 4.157]], "O": [[1.656, 0.876, 10.853], [0.898, 10.392, 5.552], [3.44, 4.027, 2.195], [8.676, 6.28, 5.917], [6.557, 2.503, 3.093], [8.527, 6.809, 0.686], [7.274, 2.293, 9.603], [4.19, 6.845, 1.346], [2.101, 4.904, 5.843], [7.526, 1.007, 1.03], [3.081, 0.928, 4.522], [0.334, 3.59, 7.803], [4.786, 9.076, 7.865], [2.582, 6.581, 3.347], [0.657, 3.14, 1.352], [5.081, 1.304, 8.338], [6.122, 4.823, 9.498], [9.296, 9.422, 1.547], [6.186, 0.675, 5.238], [3.487, 3.414, 9.005], [5.56, 10.388, 10.227], [8.429, 2.427, 5.258], [9.764, 8.836, 6.927], [6.66, 4.612, 5.775], [10.742, 5.722, 2.813], [10.569, 0.791, 2.529], [6.576, 8.277, 2.125], [10.36, 0.097, 8.045], [4.621, 5.561, 7.341], [2.888, 8.815, 10.831], [3.429, 6.11, 9.724], [0.945, 8.642, 2.579], [4.453, 9.505, 4.815], [6.026, 5.208, 2.314], [9.445, 3.597, 9.839], [8.369, 4.76, 3.761], [4.269, 2.955, 6.172], [4.405, 5.328, 4.482], [7.504, 10.341, 8.167], [5.022, 1.956, 0.457], [8.612, 5.811, 9.101], [8.24, 0.096, 3.495], [6.208, 7.792, 5.799], [9.59, 8.712, 9.663], [5.182, 0.148, 2.715], [8.726, 7.605, 3.583], [6.883, 7.865, 9.449], [10.844, 6.174, 7.8], [0.117, 7.31, 5.051], [2.345, 1.179, 7.416], [8.415, 3.916, 7.517], [1.249, 6.665, 0.671], [3.16, 7.559, 5.959], [9.828, 1.092, 0.123], [1.596, 8.987, 8.068], [10.234, 4.516, 5.283], [8.394, 3.568, 1.288], [1.028, 2.477, 5.16]]}}, "run_times": ["melt and quench on the learned potential PET-MAD-S 1.6 (with VASP's single points, to correct its pressure), 6 runs (97 to 102 atoms): 5,630 to 8,192 s each on 4 vCPUs (AMD EPYC, Intel Xeon).", "r²SCAN+rVV10 relaxation in VASP, 6 runs (97 to 102 atoms): 185 to 486 s each on 16 vCPUs (AMD EPYC, Intel Xeon).", "r²SCAN response to a field in VASP, 4 runs (97 to 102 atoms): 1,032 to 1,737 s each on 16 vCPUs (AMD EPYC).", "r²SCAN+rVV10 force constants in VASP, 4 runs (97 to 102 atoms): 427 to 1,226 s each on 16 vCPUs (AMD EPYC, Intel Xeon).", "r²SCAN+rVV10 elastic constants in VASP, 6 runs (97 to 102 atoms): 607 to 1,176 s each on 16 vCPUs (AMD EPYC, Intel Xeon).", "HSE06 levels in VASP, 4 runs (97 to 102 atoms): 119 to 206 s each on 16 vCPUs (AMD EPYC, Intel Xeon).", "r²SCAN optical spectrum in VASP, 4 runs (97 to 102 atoms): 523 to 919 s each on 16 vCPUs (AMD EPYC)."]}